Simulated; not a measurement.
{"formula": "Ta6CrRh", "space_group": "I4/mmm", "property": "Bader charges", "method": {"name": "r²SCAN, with Bader's analysis of the density", "program": "our DFT code", "known_error": "In our tests on over 100 crystals, our DFT code's and VASP's mean charges of an element differed by 0.01 e in the median, and by about 0.3 e at most, in perchlorates, where our DFT code's match a calculation with all the electrons."}, "notes": ["Sites are numbered by element in the order of the structure's list, and are given only where an element's atoms differ by 0.05 e or more.", "A Bader charge is not an oxidation state: in a salt it's usually smaller, and in an alloy it also counts how the atoms share the space.", "Our own script averages the atoms' charges, and gives any maximum of the density on a bond between two like atoms of a non-metal or metalloid to those atoms.", "Electrons between the atoms, as in an electride, count as an atom's unless the density has a maximum there.", "The values leave out spin–orbit coupling.", "The remaining notes are on the crystal's structure and ground state.", "r²SCAN puts the magnetic metals Cr, Fe and Co too low in energy beside many of their compounds, so one that has been made can seem unstable, most of all where that element is among its competing phases."], "structure": {"cell": {"a": 4.51, "c": 13.091}, "sites": [["Ta", "4e", 0, 0, 0.2476], ["Ta", "8g", 0, 0.5, 0.1193], ["Cr", "2a", 0, 0, 0], ["Rh", "2b", 0, 0, 0.5]], "relaxed_in": "r²SCAN", "starting_structure": "a calculated one from the Alexandria database"}, "values": {"mean_charges_e": {"Ta": 0.28, "Cr": -0.15, "Rh": -1.55}, "charges_of_unlike_sites_e": {"Ta1": 0.04, "Ta2": 0.41}, "mean_basin_volumes_Å3": {"Ta": 16.6, "Cr": 13.6, "Rh": 19.6}}, "ground_state": {"method": "r²SCAN", "program": "our DFT code", "energy_above_hull_meV_per_atom": 59, "magnetic_order": "none"}, "run_times": {"this_property": ["Our DFT code, r²SCAN single point with Bader charges (8 atoms, 800 k-points): 45 s on 4 vCPUs (AMD EPYC)."]}}